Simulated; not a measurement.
{"step": "N(CH3)3* → CH3N(CH2)CH3* + H*", "face": "W(110)", "about": "Part of a network of reactions for the thermal atomic layer deposition of W on itself. The slab was cut from the crystal at rev-vdW-DF2's lattice (a = 3.172 Å), and is 6.7 Å thick, with its lowest 50% of atoms held. In rev-vdW-DF2's tests of this slab with Cl, CO and an adatom, a finer k-mesh than the energies' moved an energy of adsorption by up to 0.04 eV (2.1%), a wider cell (where the site was the same) by 0.010 eV (0.5%), and more held layers by 0.02 eV (0.8%), where the percentages are of those energies' mean size.", "method": "Plane-wave PAW DFT in our DFT code. rev-vdW-DF2 made the structures and vibrations, from starts that learned potentials proposed, and r²SCAN+rVV10, optB88-vdW and RPBE are single points on those structures. optB88-vdW is close kin to rev-vdW-DF2, so their agreement shows little, and RPBE has no dispersion, so it binds large fragments too weakly. A star marks what is adsorbed. Each fragment is alone in its cell on a clean face, where a film that grows is crowded and rough. Energies are electronic, with no zero-point energy unless they say so. The slab is W64, with its lowest 32 atoms held, in a cell of 1.14 nm² by 25 Å, with a dipole correction. Its k-mesh is 3×3 for structures and 3×3 for energies, which are extrapolated from a Gaussian smearing of 0.2 eV. Each energy had a search for lower electronic states. rev-vdW-DF2's also tested for a magnet, and the other methods have spin only where it found one. Wavenumbers are with the slab held still, so by the reduced mass the stretch of a bond to one of its atoms is too low, by up to about half where that atom is much the lighter. Reactants and products are each at their lowest found, and apart, from runs that aren't among those timed here. Free molecules and solids were relaxed in rev-vdW-DF2 too, in cells and meshes of their own, and each method has one cutoff for them and the slab. Atoms count as bonded within 1.22 times the sum of their covalent radii plus 0.1 Å, and hollows of different stacking aren't told apart.", "search": "The learned potential PET-MAD began 18 scans and 40 guesses with the bonds half made, and refined the lowest, which it also tried at 24 other places. Another learned potential climbed from 32 copies of the lowest tops. DFT tried 4 of the lowest paths, and a lower one may exist. Moves between sites and conformers are taken to be faster than the step. One calculator jumped between all these structures, which is the likely cause of any warning on its trajectory's energy.", "known_errors": ["Against 15 barriers of small molecules on Ru, Rh, Ir and NiAl, derived from measurements (three are those of functionals that match molecular beams, one of them RPBE), the mean absolute error was 0.41 eV (46% of the mean size) in rev-vdW-DF2, 0.50 (55%) in r²SCAN+rVV10, 0.35 (39%) in optB88-vdW and 0.16 (18%) in RPBE. On average rev-vdW-DF2 put the 7 from the gas 0.56 eV (77%) too low, the 5 splittings on the surface 0.29 eV (31%) too low and the 3 recombinations 0.28 eV (22%) too high. In rev-vdW-DF2, 29 differences between them of over 0.2 eV (0.87 on average) were 58% off, and 86% had the right sign. So rev-vdW-DF2 missed our pass mark (0.2 eV and 25%, with differences under 50% off and 85% right in sign). RPBE met it. Trends between faces are barely tested. No measured case had a halogen, a precursor or a large ligand, or was on Mo or a silicide.", "A random 162 steps were searched again on PET-MAD alone, about three times as hard and from another seed. In rev-vdW-DF2 its top was over 0.1 eV lower (about 14% of a typical barrier) in 24, and that much higher in 11. Only 10 of the lower ones were converged saddles that lead to the products, and those were at most 0.5 eV lower.", "As a test of the program alone, VASP made r²SCAN+rVV10 single points on the same structures for 1099 steps of smaller fragments without spin. Its barriers differed from our DFT code's by a mean 0.004 eV (0.6% of their mean size), and by at most 0.03."], "outcome": "The top is a saddle that was converged on DFT's forces, with a negative curvature along its mode. DFT relaxations from its two sides gave the structures before and after it. Those could stop at 0.05 eV/Å, so either may be a shelf and no true minimum.", "top_above_the_reactants_eV": {"rev-vdW-DF2": 0.56, "r²SCAN+rVV10": 0.55, "optB88-vdW": 0.66, "RPBE": 0.7, "range": "0.15 eV, 24% of their mean size (0.11 eV without RPBE)"}, "top_above_the_free_molecule_eV": {"rev-vdW-DF2": -0.67, "r²SCAN+rVV10": -0.87, "optB88-vdW": -0.62, "RPBE": 0.52, "range": "1.39 eV, 207% of their mean size (0.25 eV without RPBE)", "signs": "differ, but only by RPBE's"}, "reaction_energy_eV": {"rev-vdW-DF2": -0.84, "r²SCAN+rVV10": -1.06, "optB88-vdW": -0.69, "RPBE": -0.64, "range": "0.42 eV, 52% of their mean size (0.37 eV without RPBE)", "signs": "agree"}, "rates": {"about": "By transition-state theory, at kT/h over the highest in free energy of the top and the two sides, with no tunnelling, diffusion or count of equivalent paths. Where two fragments meet, a constant is per site, and is to be multiplied by both coverages. The adsorbate's atoms vibrate harmonically on a rigid slab, with imaginary modes and those under 50 cm⁻¹ raised to that, which understates the entropy of what is loosely bound.", "°C": [200, 300, 400], "forward": {"rev-vdW-DF2_zero_point_change_to_the_top_eV": -0.17, "rev-vdW-DF2_prefactor_over_the_top_at_300_°C_per_s": "1.8e+12", "log10_rate_constant_per_s": {"rev-vdW-DF2": [8.0, 8.8, 9.4], "r²SCAN+rVV10": [8.1, 8.9, 9.4], "optB88-vdW": [7.0, 8.0, 8.6], "RPBE": [6.5, 7.6, 8.3], "range": [1.6, 1.3, 1.1], "range_without_RPBE": [1.1, 0.9, 0.8]}}, "backward": {"rev-vdW-DF2_zero_point_change_to_the_top_eV": 0.03, "rev-vdW-DF2_prefactor_over_the_top_at_300_°C_per_s": "1.1e+13", "log10_rate_constant_per_s": {"rev-vdW-DF2": [-2.2, 0.5, 2.4], "r²SCAN+rVV10": [-4.5, -1.4, 0.7], "optB88-vdW": [-1.7, 0.9, 2.7], "RPBE": [-1.6, 1.0, 2.8], "range": [2.9, 2.4, 2.1], "range_without_RPBE": [2.8, 2.3, 2.0]}}, "from_the_gas": {"about": "Of an ideal gas that is trapped at every collision, and then either leaves or takes this step, on 15 sites a nm².", "collisions_per_site_and_s_at_10_Pa": [11000.0, 9500.0, 8800.0], "log10_chance_per_collision": {"rev-vdW-DF2": [0.0, 0.0, 0.0], "r²SCAN+rVV10": [0.0, 0.0, 0.0], "optB88-vdW": [0.0, 0.0, -0.1], "RPBE": [-9.3, -8.4, -7.7], "range": [9.3, 8.4, 7.7], "range_without_RPBE": [0.0, 0.0, 0.1]}}}, "in_rev-vdW-DF2": {"apart": {"N(CH3)3*": "N to 1 W", "CH3N(CH2)CH3*": "C to 3 W; N to 1 W", "H*": "H to 3 W"}, "along_the_path": {"before": {"eV_against_the_top_on_the_structures_mesh": -0.55, "parting_C6–H7_Å": 1.1, "bonded": "N to 1 W"}, "top": {"eV_against_the_top_on_the_structures_mesh": 0.0, "parting_C6–H7_Å": 1.47, "bonded": "N to 1 W; C to 1 W; H to 2 W"}, "after": {"eV_against_the_top_on_the_structures_mesh": -0.97, "parting_C6–H7_Å": 2.6, "bonded": "N to 1 W; C to 2 W; H to 3 W"}}, "at_the_top": {"bonds_to_the_slab_Å": {"N5–W(s)": [2.35], "C6–W(s)": [2.42], "H7–W(s)": [1.84, 2.16]}, "own_bonds_Å": {"C1–N5": 1.49, "N5–C6": 1.49, "N5–C10": 1.49}, "bader_charge_e": -0.31, "bader_charges_e": {"C1": 0.29, "N5": -0.98, "C6": 0.05, "C10": 0.27}, "work_function_eV": {"clean": 5.02, "with_it": 4.02}, "d_band_centre_of_the_bonded_atoms_when_clean_eV": 0.0, "largest_move_of_a_slab_atom_Å": 0.11, "wavenumbers_cm-1": "1051i 68 104 134 202 221 296 302 364 427 447 522 624 723 816 949 976 1045 1070 1116 1155 1205 1218 1374 1379 1403 1411 1420 1432 1441 1668 2888 2892 2931 2958 2964 2993 3014 3025", "structure_Å": "C1 0.00 0.00 3.12; H2 -0.99 0.11 2.64; H3 -0.06 0.32 4.17; H4 0.29 -1.06 3.06; N5 1.00 0.83 2.39; C6 0.56 2.25 2.39; H7 1.48 2.93 1.47; H8 1.03 2.81 3.22; H9 -0.53 2.31 2.50; C10 2.30 0.69 3.10; H11 3.04 1.35 2.64; H12 2.65 -0.34 3.03; H13 2.17 0.98 4.16; W(s) 1.16 0.31 0.10; W(s) 0.25 2.94 0.09; W(s) 3.03 2.95 -0.04"}}, "notes": ["No barrier was sought between the gas and its adsorbed state."], "run_times": ["a search for a fragment's poses with the learned potential PET-MAD (77 atoms): 282 s on 16 vCPUs (AMD EPYC).", "a search for a step's saddles with the learned potential PET-MAD (77 atoms): 995 s on 16 vCPUs (Intel Xeon).", "rev-vdW-DF2 search for a saddle and its ends in our DFT code, with the learned potential PET-MAD choosing the steps, 2 runs (77 atoms): 876 to 4,277 s each on 16 vCPUs (AMD EPYC, Intel Xeon).", "rev-vdW-DF2 relaxation of a slab in our DFT code (64 atoms): 78 s on 16 vCPUs (Intel Xeon).", "rev-vdW-DF2 single point on a slab in our DFT code, with a search for lower electronic states, 3 runs (64 to 77 atoms): 122 to 1,599 s each on 16 vCPUs (AMD EPYC, Intel Xeon).", "r²SCAN+rVV10 single point on a slab in our DFT code, with a search for lower electronic states, 2 runs (64 to 77 atoms): 151 to 166 s each on 16 vCPUs (AMD EPYC).", "optB88-vdW single point on a slab in our DFT code, with a search for lower electronic states, 2 runs (64 to 77 atoms): 45 to 106 s each on 16 vCPUs (AMD EPYC, Intel Xeon).", "RPBE single point on a slab in our DFT code, with a search for lower electronic states, 2 runs (64 to 77 atoms): 29 to 144 s each on 16 vCPUs (AMD EPYC, Intel Xeon).", "searches for saddles and their ends with a learned potential, and not DFT (77 atoms): 14 s on one shared H100.", "rev-vdW-DF2 force constants of an adsorbate by finite differences in our DFT code, 3 runs (77 atoms): 1,230 to 2,400 s each on 16 vCPUs (AMD EPYC, Intel Xeon)."]}